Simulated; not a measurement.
{"material": "amorphous Nd₀.₇Ca₀.₃O₁.₃₅ on GaN", "family": "amorphous insulators on GaN and silicon carbide", "design": {"channel": "GaN", "host": "Nd", "guest": "Ca", "share": 0.3, "nitrogen": 0}, "what": "one periodic stack of amorphous Nd₀.₇Ca₀.₃O₁.₃₅ and GaN(0001), with two interfaces", "formula": "Ca13Ga120Nd30H18N120O67", "method": "Quenched from the melt with the learned potential PET-MAD, and partly relaxed in r²SCAN (our DFT code) with the channel's inner planes held. The barriers use this stack's line-up, HSE06 edges for the channel, and dielectric-dependent PBE0 edges for the vibrating glass. The channel is two mirrored halves, whose backs are capped with hydrogen and face each other across a gap.", "check_against_measurements": {"summary": "Barriers for holes were compared with 18 photoemission values from three groups, mostly of simple oxides on GaN. A change of insulator within one group's values was 0.63 eV off, against 1.03 eV for predicting no change, but among the metal oxides alone it was hardly better than predicting no change. Barriers for electrons failed the same check (1.6 eV off, no better than no change), and oxynitrides, the interface's own dipole and the other properties are unchecked.", "properties": {"barrier for holes": {"bar": "missed, with an error in a change of 0.63 eV, where 0.5 was allowed and predicting no change gives 1.03", "least_change_taken_as_resolved": "0.65 eV"}}, "failed": {"barrier for electrons": "an error in a change of 1.63 eV, against a bar of 0.50 and 1.60 for predicting no change"}}, "known_limit": "Against 12 measured cases on GaN and SiC, ten of this method's conduction edges were within about 0.8 eV, as often high as low. MgO's was about 3 eV too low, and that of an oxide of Al and Ti 1.5 eV too high. So a change in the barrier for electrons between insulators was no better than predicting none. Where our DFT code holds a lanthanide's 4f shell in the core, it uses pslibrary's PAW files with an added f projector. That projector was set by agreement with VASP, so a repeat in VASP isn't wholly independent.", "caveats": ["The learned potential treated Nd as La. DFT has Nd with its 4f shell in the core, so the edges leave out any 4f levels.", "By our own rule, a cell is partly crystallised if its cations' strongest Bragg peak is over half a perfect crystal's. Glassy ones have 0.15 to 0.4 of it, and some lie between.", "The hybrid's gaps of these glasses can miss those of real films by about 2 eV either way. Silica's is 9.9 eV against a measured 8.9 (Afanas'ev and Stesmans, 2000), and MgO's barriers on GaN are 2.3 eV for holes and 0.1 for electrons, against a measured 1.2 and 2.8 (Supardan and colleagues, 2019)."], "quench_ps": 13.8, "partly_crystallised": false, "strongest_bragg_peak_of_the_cations": 0.388, "barriers_ev": {"electrons": 1.484, "holes": 0.323}, "r2scan_gap_at_one_k_point_ev": 1.988, "largest_force_left_ev_angstrom": 0.437, "structure_from_learned_potential": {"lattice_angstrom": [[9.567, 5.524, 0.0], [-9.567, 5.524, 0.0], [0.0, 0.0, 49.15]], "sites_fractional": [["Ga", 0.0084, 0.4975, 0.5735], ["Ga", 0.1622, 0.8323, 0.5744], ["Ga", 0.003, 0.9998, 0.5606], ["Ga", 0.1561, 0.3147, 0.5718], ["Ga", 0.3369, 0.6699, 0.575], ["Ga", 0.3361, 0.163, 0.574], ["Ga", 0.496, 0.4952, 0.5743], ["Ga", 0.6711, 0.8424, 0.572], ["Ga", 0.503, 0.003, 0.5719], ["Ga", 0.6756, 0.3387, 0.5714], ["Ga", 0.8302, 0.668, 0.5691], ["Ga", 0.8374, 0.1695, 0.5592], ["N", 0.1696, 0.669, 0.56], ["N", 0.3326, 0.997, 0.5593], ["N", 0.1737, 0.1636, 0.5563], ["N", 0.3263, 0.4934, 0.561], ["N", 0.5016, 0.835, 0.5589], ["N", 0.5026, 0.3318, 0.5596], ["N", 0.6595, 0.6672, 0.5586], ["N", 0.8363, 0.0009, 0.5549], ["N", 0.6687, 0.1683, 0.5568], ["N", 0.8422, 0.5038, 0.5582], ["N", 0.001, 0.832, 0.5565], ["N", 0.0048, 0.3354, 0.5561], ["Ga", 0.168, 0.6677, 0.5196], ["Ga", 0.3323, 0.9994, 0.5192], ["Ga", 0.1712, 0.1697, 0.5167], ["Ga", 0.3336, 0.5006, 0.5199], ["Ga", 0.499, 0.8328, 0.5189], ["Ga", 0.4999, 0.3336, 0.5192], ["Ga", 0.6643, 0.6659, 0.5187], ["Ga", 0.8312, 0.997, 0.515], ["Ga", 0.6627, 0.1667, 0.5167], ["Ga", 0.835, 0.4999, 0.5185], ["Ga", 0.001, 0.83, 0.5167], ["Ga", 0.0045, 0.3381, 0.5165], ["N", 0.0, 0.5, 0.505], ["N", 0.1667, 0.8333, 0.505], ["N", 0.0, 0.0, 0.505], ["N", 0.1667, 0.3333, 0.505], ["N", 0.3333, 0.6667, 0.505], ["N", 0.3333, 0.1667, 0.505], ["N", 0.5, 0.5, 0.505], ["N", 0.6667, 0.8333, 0.505], ["N", 0.5, 0.0, 0.505], ["N", 0.6667, 0.3333, 0.505], ["N", 0.8333, 0.6667, 0.505], ["N", 0.8333, 0.1667, 0.505], ["Ga", 0.0, 0.5, 0.4652], ["Ga", 0.1667, 0.8333, 0.4652], ["Ga", 0.0, 0.0, 0.4652], ["Ga", 0.1667, 0.3333, 0.4652], ["Ga", 0.3333, 0.6667, 0.4652], ["Ga", 0.3333, 0.1667, 0.4652], ["Ga", 0.5, 0.5, 0.4652], ["Ga", 0.6667, 0.8333, 0.4652], ["Ga", 0.5, 0.0, 0.4652], ["Ga", 0.6667, 0.3333, 0.4652], ["Ga", 0.8333, 0.6667, 0.4652], ["Ga", 0.8333, 0.1667, 0.4652], ["N", 0.1667, 0.6667, 0.4521], ["N", 0.3333, 1.0, 0.4521], ["N", 0.1667, 0.1667, 0.4521], ["N", 0.3333, 0.5, 0.4521], ["N", 0.5, 0.8333, 0.4521], ["N", 0.5, 0.3333, 0.4521], ["N", 0.6667, 0.6667, 0.4521], ["N", 0.8333, 1.0, 0.4521], ["N", 0.6667, 0.1667, 0.4521], ["N", 0.8333, 0.5, 0.4521], ["N", 0.0, 0.8333, 0.4521], ["N", 1.0, 0.3333, 0.4521], ["Ga", 0.1667, 0.6667, 0.4123], ["Ga", 0.3333, 1.0, 0.4123], ["Ga", 0.1667, 0.1667, 0.4123], ["Ga", 0.3333, 0.5, 0.4123], ["Ga", 0.5, 0.8333, 0.4123], ["Ga", 0.5, 0.3333, 0.4123], ["Ga", 0.6667, 0.6667, 0.4123], ["Ga", 0.8333, 1.0, 0.4123], ["Ga", 0.6667, 0.1667, 0.4123], ["Ga", 0.8333, 0.5, 0.4123], ["Ga", 0.0, 0.8333, 0.4123], ["Ga", 1.0, 0.3333, 0.4123], ["N", 0.0, 0.5, 0.3993], ["N", 0.1667, 0.8333, 0.3993], ["N", 0.0, 0.0, 0.3993], ["N", 0.1667, 0.3333, 0.3993], ["N", 0.3333, 0.6667, 0.3993], ["N", 0.3333, 0.1667, 0.3993], ["N", 0.5, 0.5, 0.3993], ["N", 0.6667, 0.8333, 0.3993], ["N", 0.5, 0.0, 0.3993], ["N", 0.6667, 0.3333, 0.3993], ["N", 0.8333, 0.6667, 0.3993], ["N", 0.8333, 0.1667, 0.3993], ["Ga", 0.0, 0.5, 0.3595], ["Ga", 0.1667, 0.8333, 0.3595], ["Ga", 0.0, 0.0, 0.3595], ["Ga", 0.1667, 0.3333, 0.3595], ["Ga", 0.3333, 0.6667, 0.3595], ["Ga", 0.3333, 0.1667, 0.3595], ["Ga", 0.5, 0.5, 0.3595], ["Ga", 0.6667, 0.8333, 0.3595], ["Ga", 0.5, 0.0, 0.3595], ["Ga", 0.6667, 0.3333, 0.3595], ["Ga", 0.8333, 0.6667, 0.3595], ["Ga", 0.8333, 0.1667, 0.3595], ["N", 0.1667, 0.6667, 0.3465], ["N", 0.3333, 1.0, 0.3465], ["N", 0.1667, 0.1667, 0.3465], ["N", 0.3333, 0.5, 0.3465], ["N", 0.5, 0.8333, 0.3465], ["N", 0.5, 0.3333, 0.3465], ["N", 0.6667, 0.6667, 0.3465], ["N", 0.8333, 1.0, 0.3465], ["N", 0.6667, 0.1667, 0.3465], ["N", 0.8333, 0.5, 0.3465], ["N", 0.0, 0.8333, 0.3465], ["N", 1.0, 0.3333, 0.3465], ["H", 0.3333, 1.0, 0.3257], ["H", 0.1667, 0.1667, 0.3257], ["H", 0.3333, 0.5, 0.3257], ["H", 0.5, 0.8333, 0.3257], ["H", 0.6667, 0.6667, 0.3257], ["H", 0.6667, 0.1667, 0.3257], ["H", 0.8333, 0.5, 0.3257], ["H", 0.0, 0.8333, 0.3257], ["H", 1.0, 0.3333, 0.3257], ["Ga", 0.004, 0.5095, 0.9997], ["Ga", 0.1641, 0.8316, 0.008], ["Ga", 0.9994, 0.9965, 0.997], ["Ga", 0.1682, 0.3276, 0.9998], ["Ga", 0.3348, 0.6632, 0.9996], ["Ga", 0.3352, 0.1728, 0.9969], ["Ga", 0.5021, 0.5001, 0.0143], ["Ga", 0.6638, 0.8291, 0.9961], ["Ga", 0.496, 0.9953, 0.9973], ["Ga", 0.6676, 0.3478, 0.0004], ["Ga", 0.8144, 0.6391, 0.9997], ["Ga", 0.8347, 0.1821, 0.9956], ["N", 0.1736, 0.6692, 0.0143], ["N", 0.3322, 0.0029, 0.0117], ["N", 0.1649, 0.1596, 0.0126], ["N", 0.3315, 0.4968, 0.0148], ["N", 0.5013, 0.8321, 0.012], ["N", 0.4973, 0.3293, 0.0156], ["N", 0.6699, 0.6709, 0.0145], ["N", 0.8315, 0.0043, 0.0088], ["N", 0.6608, 0.1702, 0.0103], ["N", 0.8389, 0.4956, 0.0159], ["N", 0.9877, 0.8198, 0.0111], ["N", 0.0054, 0.3394, 0.0116], ["Ga", 0.1671, 0.6647, 0.054], ["Ga", 0.3363, 0.003, 0.0528], ["Ga", 0.1667, 0.1656, 0.0521], ["Ga", 0.3284, 0.4994, 0.0546], ["Ga", 0.5009, 0.8335, 0.0519], ["Ga", 0.4997, 0.328, 0.0549], ["Ga", 0.6719, 0.6727, 0.0545], ["Ga", 0.8331, 0.0017, 0.0506], ["Ga", 0.6668, 0.167, 0.0513], ["Ga", 0.8344, 0.4994, 0.0542], ["Ga", 0.9965, 0.8324, 0.0529], ["Ga", 0.9997, 0.3334, 0.0518], ["N", 0.0, 0.5, 0.0659], ["N", 0.1667, 0.8333, 0.0659], ["N", 0.0, 0.0, 0.0659], ["N", 0.1667, 0.3333, 0.0659], ["N", 0.3333, 0.6667, 0.0659], ["N", 0.3333, 0.1667, 0.0659], ["N", 0.5, 0.5, 0.0659], ["N", 0.6667, 0.8333, 0.0659], ["N", 0.5, 0.0, 0.0659], ["N", 0.6667, 0.3333, 0.0659], ["N", 0.8333, 0.6667, 0.0659], ["N", 0.8333, 0.1667, 0.0659], ["Ga", 0.0, 0.5, 0.1057], ["Ga", 0.1667, 0.8333, 0.1057], ["Ga", 0.0, 0.0, 0.1057], ["Ga", 0.1667, 0.3333, 0.1057], ["Ga", 0.3333, 0.6667, 0.1057], ["Ga", 0.3333, 0.1667, 0.1057], ["Ga", 0.5, 0.5, 0.1057], ["Ga", 0.6667, 0.8333, 0.1057], ["Ga", 0.5, 0.0, 0.1057], ["Ga", 0.6667, 0.3333, 0.1057], ["Ga", 0.8333, 0.6667, 0.1057], ["Ga", 0.8333, 0.1667, 0.1057], ["N", 0.1667, 0.6667, 0.1187], ["N", 0.3333, 1.0, 0.1187], ["N", 0.1667, 0.1667, 0.1187], ["N", 0.3333, 0.5, 0.1187], ["N", 0.5, 0.8333, 0.1187], ["N", 0.5, 0.3333, 0.1187], ["N", 0.6667, 0.6667, 0.1187], ["N", 0.8333, 1.0, 0.1187], ["N", 0.6667, 0.1667, 0.1187], ["N", 0.8333, 0.5, 0.1187], ["N", 0.0, 0.8333, 0.1187], ["N", 1.0, 0.3333, 0.1187], ["Ga", 0.1667, 0.6667, 0.1585], ["Ga", 0.3333, 1.0, 0.1585], ["Ga", 0.1667, 0.1667, 0.1585], ["Ga", 0.3333, 0.5, 0.1585], ["Ga", 0.5, 0.8333, 0.1585], ["Ga", 0.5, 0.3333, 0.1585], ["Ga", 0.6667, 0.6667, 0.1585], ["Ga", 0.8333, 1.0, 0.1585], ["Ga", 0.6667, 0.1667, 0.1585], ["Ga", 0.8333, 0.5, 0.1585], ["Ga", 0.0, 0.8333, 0.1585], ["Ga", 1.0, 0.3333, 0.1585], ["N", 0.0, 0.5, 0.1715], ["N", 0.1667, 0.8333, 0.1715], ["N", 0.0, 0.0, 0.1715], ["N", 0.1667, 0.3333, 0.1715], ["N", 0.3333, 0.6667, 0.1715], ["N", 0.3333, 0.1667, 0.1715], ["N", 0.5, 0.5, 0.1715], ["N", 0.6667, 0.8333, 0.1715], ["N", 0.5, 0.0, 0.1715], ["N", 0.6667, 0.3333, 0.1715], ["N", 0.8333, 0.6667, 0.1715], ["N", 0.8333, 0.1667, 0.1715], ["Ga", 0.0, 0.5, 0.2114], ["Ga", 0.1667, 0.8333, 0.2114], ["Ga", 0.0, 0.0, 0.2114], ["Ga", 0.1667, 0.3333, 0.2114], ["Ga", 0.3333, 0.6667, 0.2114], ["Ga", 0.3333, 0.1667, 0.2114], ["Ga", 0.5, 0.5, 0.2114], ["Ga", 0.6667, 0.8333, 0.2114], ["Ga", 0.5, 0.0, 0.2114], ["Ga", 0.6667, 0.3333, 0.2114], ["Ga", 0.8333, 0.6667, 0.2114], ["Ga", 0.8333, 0.1667, 0.2114], ["N", 0.1667, 0.6667, 0.2244], ["N", 0.3333, 1.0, 0.2244], ["N", 0.1667, 0.1667, 0.2244], ["N", 0.3333, 0.5, 0.2244], ["N", 0.5, 0.8333, 0.2244], ["N", 0.5, 0.3333, 0.2244], ["N", 0.6667, 0.6667, 0.2244], ["N", 0.8333, 1.0, 0.2244], ["N", 0.6667, 0.1667, 0.2244], ["N", 0.8333, 0.5, 0.2244], ["N", 0.0, 0.8333, 0.2244], ["N", 1.0, 0.3333, 0.2244], ["H", 0.3333, 1.0, 0.2451], ["H", 0.1667, 0.1667, 0.2451], ["H", 0.3333, 0.5, 0.2451], ["H", 0.5, 0.8333, 0.2451], ["H", 0.6667, 0.6667, 0.2451], ["H", 0.6667, 0.1667, 0.2451], ["H", 0.8333, 0.5, 0.2451], ["H", 0.0, 0.8333, 0.2451], ["H", 1.0, 0.3333, 0.2451], ["O", 0.3232, 0.6196, 0.9635], ["O", 0.8759, 0.6788, 0.9205], ["Nd", 0.6682, 0.5493, 0.697], ["O", 0.014, 0.5728, 0.9645], ["Nd", 0.1496, 0.2744, 0.8046], ["O", 0.8916, 0.0679, 0.8451], ["O", 0.7149, 0.5218, 0.6539], ["O", 0.9042, 0.8453, 0.6565], ["O", 0.8992, 0.1185, 0.6577], ["O", 0.9126, 0.2279, 0.7912], ["Nd", 0.3452, 0.0902, 0.7787], ["Nd", 0.3667, 0.6884, 0.6851], ["O", 0.0083, 0.1883, 0.7116], ["O", 0.1842, 0.6917, 0.8218], ["Nd", 0.0627, 0.0182, 0.8642], ["Nd", 0.5194, 0.2382, 0.8701], ["O", 0.9224, 0.4938, 0.8521], ["Nd", 0.8338, 0.9424, 0.6933], ["O", 0.8338, 0.6928, 0.6052], ["Nd", 0.6609, 0.1537, 0.8093], ["O", 0.6007, 0.7031, 0.6801], ["O", 0.8129, 0.7199, 0.8129], ["Ca", 0.0594, 0.8118, 0.6851], ["O", 0.0235, 0.978, 0.9609], ["O", 0.1308, 0.6479, 0.697], ["O", 0.7501, 0.3932, 0.7996], ["Ca", 0.8919, 0.5585, 0.626], ["O", 0.2945, 0.2536, 0.7588], ["O", 0.106, 0.0268, 0.808], ["Ca", 0.8193, 0.4666, 0.9364], ["O", 0.4103, 0.9105, 0.6734], ["Ca", 0.3623, 0.4503, 0.8664], ["Nd", 0.1647, 0.6614, 0.7465], ["O", 0.597, 0.9115, 0.8147], ["Ca", 0.5508, 0.8756, 0.7538], ["O", 0.5927, 0.4692, 0.8571], ["O", 0.4769, 0.3104, 0.6876], ["Nd", 0.9884, 0.4742, 0.808], ["Nd", 0.6508, 0.916, 0.8644], ["O", 0.2206, 0.4235, 0.6734], ["Nd", 0.9266, 0.2842, 0.8739], ["O", 0.3487, 0.6811, 0.6127], ["Nd", 0.2418, 0.2455, 0.699], ["Nd", 0.8203, 0.9322, 0.8038], ["O", 0.8416, 0.2472, 0.9605], ["Nd", 0.6757, 0.7068, 0.6325], ["O", 0.3181, 0.1559, 0.6113], ["O", 0.5326, 0.0378, 0.6085], ["O", 0.0939, 0.2397, 0.6061], ["Ca", 0.8258, 0.7256, 0.7571], ["O", 0.8204, 0.3136, 0.7196], ["O", 0.6558, 0.3027, 0.9085], ["O", 0.1243, 0.3906, 0.8437], ["Nd", 0.8245, 0.6358, 0.8732], ["Ca", 0.6489, 0.1343, 0.9347], ["Ca", 0.0789, 0.4228, 0.9439], ["O", 0.3166, 0.8721, 0.763], ["O", 0.6962, 0.4907, 0.9728], ["Nd", 0.0736, 0.027, 0.6302], ["O", 0.4768, 0.9654, 0.9605], ["O", 0.7231, 0.9094, 0.6069], ["O", 0.0489, 0.7996, 0.8585], ["Nd", 0.4622, 0.4867, 0.9539], ["O", 0.1645, 0.0531, 0.6746], ["O", 0.5522, 0.6834, 0.7813], ["Nd", 0.6133, 0.4943, 0.8104], ["O", 0.3871, 0.6715, 0.7301], ["Nd", 0.7668, 0.1449, 0.624], ["O", 0.6694, 0.1414, 0.8582], ["Nd", 0.0975, 0.8064, 0.9373], ["O", 0.8801, 0.7607, 0.7128], ["O", 0.7094, 0.2247, 0.662], ["O", 0.6644, 0.9915, 0.7145], ["Nd", 0.961, 0.3307, 0.6845], ["Ca", 0.0507, 0.7936, 0.812], ["Nd", 0.4404, 0.7842, 0.9306], ["O", 0.7101, 0.3438, 0.608], ["O", 0.2903, 0.2113, 0.8769], ["Ca", 0.2173, 0.4533, 0.6262], ["O", 0.1422, 0.8436, 0.6115], ["Ca", 0.3459, 0.8762, 0.6288], ["O", 0.8037, 0.8357, 0.8806], ["Nd", 0.2071, 0.1906, 0.9256], ["O", 0.9972, 0.1615, 0.9062], ["O", 0.635, 0.5118, 0.747], ["Nd", 0.4095, 0.5032, 0.7559], ["Nd", 0.5272, 0.3056, 0.6366], ["O", 0.0258, 0.4764, 0.9041], ["O", 0.9749, 0.6362, 0.7716], ["O", 0.47, 0.1876, 0.8178], ["Nd", 0.3839, 0.6765, 0.814], ["O", 0.5826, 0.14, 0.7627], ["O", 0.6429, 0.7736, 0.9598], ["Nd", 0.1604, 0.6583, 0.8704], ["O", 0.2049, 0.5032, 0.7783], ["O", 0.4129, 0.6933, 0.862], ["Ca", 0.8565, 0.1551, 0.7458], ["O", 0.6529, 0.9578, 0.9115], ["Nd", 0.8446, 0.915, 0.9256], ["Ca", 0.7333, 0.3775, 0.7542], ["O", 0.804, 0.9331, 0.7583], ["O", 0.3829, 0.2294, 0.9617], ["O", 0.3802, 0.4476, 0.8154], ["O", 0.4937, 0.4844, 0.6121], ["O", 0.2605, 0.798, 0.9106], ["O", 0.1981, 0.3316, 0.9631], ["Nd", 0.5694, 0.1125, 0.698], ["O", 0.0217, 0.4683, 0.6103], ["O", 0.0891, 0.9634, 0.9095], ["O", 0.3863, 0.4642, 0.9144]]}, "structure_after_r2scan": {"lattice_angstrom": [[9.567, 5.524, 0.0], [-9.567, 5.524, 0.0], [0.0, 0.0, 49.15]], "sites_fractional": [["Ga", 0.0088, 0.498, 0.5736], ["Ga", 0.1644, 0.8354, 0.5749], ["Ga", 0.003, 0.0, 0.5624], ["Ga", 0.1587, 0.3158, 0.5724], ["Ga", 0.336, 0.6698, 0.575], ["Ga", 0.3377, 0.1643, 0.5749], ["Ga", 0.499, 0.4969, 0.575], ["Ga", 0.6704, 0.8407, 0.5725], ["Ga", 0.5026, 0.0008, 0.5721], ["Ga", 0.6754, 0.3365, 0.5724], ["Ga", 0.8312, 0.6656, 0.5696], ["Ga", 0.8385, 0.1696, 0.5603], ["N", 0.1694, 0.6702, 0.5599], ["N", 0.3346, 0.9991, 0.5593], ["N", 0.1742, 0.1631, 0.5568], ["N", 0.3283, 0.494, 0.5611], ["N", 0.5018, 0.8336, 0.5587], ["N", 0.5042, 0.3329, 0.5599], ["N", 0.6617, 0.6677, 0.5587], ["N", 0.8363, 0.0006, 0.5554], ["N", 0.6691, 0.1672, 0.5572], ["N", 0.8412, 0.5006, 0.5583], ["N", 0.0009, 0.8322, 0.557], ["N", 0.0063, 0.335, 0.5564], ["Ga", 0.1679, 0.668, 0.5199], ["Ga", 0.3326, 0.9999, 0.5196], ["Ga", 0.1709, 0.1691, 0.5173], ["Ga", 0.3338, 0.5005, 0.5202], ["Ga", 0.4991, 0.8326, 0.5192], ["Ga", 0.5002, 0.3337, 0.5198], ["Ga", 0.6644, 0.6659, 0.5191], ["Ga", 0.8317, 0.9971, 0.5156], ["Ga", 0.663, 0.1667, 0.5172], ["Ga", 0.8348, 0.4994, 0.5188], ["Ga", 0.001, 0.8305, 0.5173], ["Ga", 0.0045, 0.3379, 0.5169], ["N", 0.0, 0.5, 0.505], ["N", 0.1667, 0.8333, 0.505], ["N", 0.0, 0.0, 0.505], ["N", 0.1667, 0.3333, 0.505], ["N", 0.3333, 0.6667, 0.505], ["N", 0.3333, 0.1667, 0.505], ["N", 0.5, 0.5, 0.505], ["N", 0.6667, 0.8333, 0.505], ["N", 0.5, 0.0, 0.505], ["N", 0.6667, 0.3333, 0.505], ["N", 0.8333, 0.6667, 0.505], ["N", 0.8333, 0.1667, 0.505], ["Ga", 0.0, 0.5, 0.4652], ["Ga", 0.1667, 0.8333, 0.4652], ["Ga", 0.0, 0.0, 0.4652], ["Ga", 0.1667, 0.3333, 0.4652], ["Ga", 0.3333, 0.6667, 0.4652], ["Ga", 0.3333, 0.1667, 0.4652], ["Ga", 0.5, 0.5, 0.4652], ["Ga", 0.6667, 0.8333, 0.4652], ["Ga", 0.5, 0.0, 0.4652], ["Ga", 0.6667, 0.3333, 0.4652], ["Ga", 0.8333, 0.6667, 0.4652], ["Ga", 0.8333, 0.1667, 0.4652], ["N", 0.1667, 0.6667, 0.4521], ["N", 0.3333, 1.0, 0.4521], ["N", 0.1667, 0.1667, 0.4521], ["N", 0.3333, 0.5, 0.4521], ["N", 0.5, 0.8333, 0.4521], ["N", 0.5, 0.3333, 0.4521], ["N", 0.6667, 0.6667, 0.4521], ["N", 0.8333, 1.0, 0.4521], ["N", 0.6667, 0.1667, 0.4521], ["N", 0.8333, 0.5, 0.4521], ["N", 0.0, 0.8333, 0.4521], ["N", 1.0, 0.3333, 0.4521], ["Ga", 0.1667, 0.6667, 0.4123], ["Ga", 0.3333, 1.0, 0.4123], ["Ga", 0.1667, 0.1667, 0.4123], ["Ga", 0.3333, 0.5, 0.4123], ["Ga", 0.5, 0.8333, 0.4123], ["Ga", 0.5, 0.3333, 0.4123], ["Ga", 0.6667, 0.6667, 0.4123], ["Ga", 0.8333, 1.0, 0.4123], ["Ga", 0.6667, 0.1667, 0.4123], ["Ga", 0.8333, 0.5, 0.4123], ["Ga", 0.0, 0.8333, 0.4123], ["Ga", 1.0, 0.3333, 0.4123], ["N", 0.0, 0.5, 0.3993], ["N", 0.1667, 0.8333, 0.3993], ["N", 0.0, 0.0, 0.3993], ["N", 0.1667, 0.3333, 0.3993], ["N", 0.3333, 0.6667, 0.3993], ["N", 0.3333, 0.1667, 0.3993], ["N", 0.5, 0.5, 0.3993], ["N", 0.6667, 0.8333, 0.3993], ["N", 0.5, 0.0, 0.3993], ["N", 0.6667, 0.3333, 0.3993], ["N", 0.8333, 0.6667, 0.3993], ["N", 0.8333, 0.1667, 0.3993], ["Ga", 0.0, 0.5, 0.3595], ["Ga", 0.1667, 0.8333, 0.3595], ["Ga", 0.0, 0.0, 0.3595], ["Ga", 0.1667, 0.3333, 0.3595], ["Ga", 0.3333, 0.6667, 0.3595], ["Ga", 0.3333, 0.1667, 0.3595], ["Ga", 0.5, 0.5, 0.3595], ["Ga", 0.6667, 0.8333, 0.3595], ["Ga", 0.5, 0.0, 0.3595], ["Ga", 0.6667, 0.3333, 0.3595], ["Ga", 0.8333, 0.6667, 0.3595], ["Ga", 0.8333, 0.1667, 0.3595], ["N", 0.1667, 0.6667, 0.3465], ["N", 0.3333, 1.0, 0.3465], ["N", 0.1667, 0.1667, 0.3465], ["N", 0.3333, 0.5, 0.3465], ["N", 0.5, 0.8333, 0.3465], ["N", 0.5, 0.3333, 0.3465], ["N", 0.6667, 0.6667, 0.3465], ["N", 0.8333, 1.0, 0.3465], ["N", 0.6667, 0.1667, 0.3465], ["N", 0.8333, 0.5, 0.3465], ["N", 0.0, 0.8333, 0.3465], ["N", 1.0, 0.3333, 0.3465], ["H", 0.3333, 1.0, 0.3257], ["H", 0.1667, 0.1667, 0.3257], ["H", 0.3333, 0.5, 0.3257], ["H", 0.5, 0.8333, 0.3257], ["H", 0.6667, 0.6667, 0.3257], ["H", 0.6667, 0.1667, 0.3257], ["H", 0.8333, 0.5, 0.3257], ["H", 0.0, 0.8333, 0.3257], ["H", 1.0, 0.3333, 0.3257], ["Ga", 0.0016, 0.5094, 0.9981], ["Ga", 0.1612, 0.8292, 0.006], ["Ga", 0.9967, 0.9974, 0.9958], ["Ga", 0.1627, 0.3281, 0.9984], ["Ga", 0.3369, 0.665, 0.0008], ["Ga", 0.3336, 0.1753, 0.9967], ["Ga", 0.5044, 0.4991, 0.0127], ["Ga", 0.6641, 0.8299, 0.9953], ["Ga", 0.4962, 0.9962, 0.9968], ["Ga", 0.6707, 0.3466, 0.9985], ["Ga", 0.813, 0.6397, 0.9984], ["Ga", 0.829, 0.185, 0.996], ["N", 0.1724, 0.6683, 0.014], ["N", 0.3295, 0.0021, 0.0107], ["N", 0.1621, 0.1613, 0.012], ["N", 0.3319, 0.4945, 0.0143], ["N", 0.5028, 0.8342, 0.0122], ["N", 0.4992, 0.3287, 0.015], ["N", 0.6696, 0.6718, 0.0142], ["N", 0.8302, 0.0063, 0.0085], ["N", 0.6562, 0.1682, 0.0116], ["N", 0.8382, 0.497, 0.015], ["N", 0.9869, 0.8216, 0.0106], ["N", 0.0028, 0.3405, 0.0115], ["Ga", 0.1666, 0.6648, 0.0535], ["Ga", 0.3355, 0.0024, 0.0521], ["Ga", 0.166, 0.1658, 0.0515], ["Ga", 0.3291, 0.4987, 0.054], ["Ga", 0.5017, 0.8345, 0.0518], ["Ga", 0.5001, 0.3282, 0.0542], ["Ga", 0.6716, 0.6725, 0.0539], ["Ga", 0.8328, 0.0021, 0.0501], ["Ga", 0.6656, 0.1668, 0.0514], ["Ga", 0.8342, 0.4993, 0.0533], ["Ga", 0.9962, 0.8324, 0.0522], ["Ga", 0.9995, 0.334, 0.0515], ["N", 0.0, 0.5, 0.0659], ["N", 0.1667, 0.8333, 0.0659], ["N", 0.0, 0.0, 0.0659], ["N", 0.1667, 0.3333, 0.0659], ["N", 0.3333, 0.6667, 0.0659], ["N", 0.3333, 0.1667, 0.0659], ["N", 0.5, 0.5, 0.0659], ["N", 0.6667, 0.8333, 0.0659], ["N", 0.5, 0.0, 0.0659], ["N", 0.6667, 0.3333, 0.0659], ["N", 0.8333, 0.6667, 0.0659], ["N", 0.8333, 0.1667, 0.0659], ["Ga", 0.0, 0.5, 0.1057], ["Ga", 0.1667, 0.8333, 0.1057], ["Ga", 0.0, 0.0, 0.1057], ["Ga", 0.1667, 0.3333, 0.1057], ["Ga", 0.3333, 0.6667, 0.1057], ["Ga", 0.3333, 0.1667, 0.1057], ["Ga", 0.5, 0.5, 0.1057], ["Ga", 0.6667, 0.8333, 0.1057], ["Ga", 0.5, 0.0, 0.1057], ["Ga", 0.6667, 0.3333, 0.1057], ["Ga", 0.8333, 0.6667, 0.1057], ["Ga", 0.8333, 0.1667, 0.1057], ["N", 0.1667, 0.6667, 0.1187], ["N", 0.3333, 1.0, 0.1187], ["N", 0.1667, 0.1667, 0.1187], ["N", 0.3333, 0.5, 0.1187], ["N", 0.5, 0.8333, 0.1187], ["N", 0.5, 0.3333, 0.1187], ["N", 0.6667, 0.6667, 0.1187], ["N", 0.8333, 1.0, 0.1187], ["N", 0.6667, 0.1667, 0.1187], ["N", 0.8333, 0.5, 0.1187], ["N", 0.0, 0.8333, 0.1187], ["N", 1.0, 0.3333, 0.1187], ["Ga", 0.1667, 0.6667, 0.1585], ["Ga", 0.3333, 1.0, 0.1585], ["Ga", 0.1667, 0.1667, 0.1585], ["Ga", 0.3333, 0.5, 0.1585], ["Ga", 0.5, 0.8333, 0.1585], ["Ga", 0.5, 0.3333, 0.1585], ["Ga", 0.6667, 0.6667, 0.1585], ["Ga", 0.8333, 1.0, 0.1585], ["Ga", 0.6667, 0.1667, 0.1585], ["Ga", 0.8333, 0.5, 0.1585], ["Ga", 0.0, 0.8333, 0.1585], ["Ga", 1.0, 0.3333, 0.1585], ["N", 0.0, 0.5, 0.1715], ["N", 0.1667, 0.8333, 0.1715], ["N", 0.0, 0.0, 0.1715], ["N", 0.1667, 0.3333, 0.1715], ["N", 0.3333, 0.6667, 0.1715], ["N", 0.3333, 0.1667, 0.1715], ["N", 0.5, 0.5, 0.1715], ["N", 0.6667, 0.8333, 0.1715], ["N", 0.5, 0.0, 0.1715], ["N", 0.6667, 0.3333, 0.1715], ["N", 0.8333, 0.6667, 0.1715], ["N", 0.8333, 0.1667, 0.1715], ["Ga", 0.0, 0.5, 0.2114], ["Ga", 0.1667, 0.8333, 0.2114], ["Ga", 0.0, 0.0, 0.2114], ["Ga", 0.1667, 0.3333, 0.2114], ["Ga", 0.3333, 0.6667, 0.2114], ["Ga", 0.3333, 0.1667, 0.2114], ["Ga", 0.5, 0.5, 0.2114], ["Ga", 0.6667, 0.8333, 0.2114], ["Ga", 0.5, 0.0, 0.2114], ["Ga", 0.6667, 0.3333, 0.2114], ["Ga", 0.8333, 0.6667, 0.2114], ["Ga", 0.8333, 0.1667, 0.2114], ["N", 0.1667, 0.6667, 0.2244], ["N", 0.3333, 1.0, 0.2244], ["N", 0.1667, 0.1667, 0.2244], ["N", 0.3333, 0.5, 0.2244], ["N", 0.5, 0.8333, 0.2244], ["N", 0.5, 0.3333, 0.2244], ["N", 0.6667, 0.6667, 0.2244], ["N", 0.8333, 1.0, 0.2244], ["N", 0.6667, 0.1667, 0.2244], ["N", 0.8333, 0.5, 0.2244], ["N", 0.0, 0.8333, 0.2244], ["N", 1.0, 0.3333, 0.2244], ["H", 0.3333, 1.0, 0.2451], ["H", 0.1667, 0.1667, 0.2451], ["H", 0.3333, 0.5, 0.2451], ["H", 0.5, 0.8333, 0.2451], ["H", 0.6667, 0.6667, 0.2451], ["H", 0.6667, 0.1667, 0.2451], ["H", 0.8333, 0.5, 0.2451], ["H", 0.0, 0.8333, 0.2451], ["H", 1.0, 0.3333, 0.2451], ["O", 0.3395, 0.6286, 0.9649], ["O", 0.8647, 0.6762, 0.9158], ["Nd", 0.6543, 0.5496, 0.6978], ["O", 0.02, 0.59, 0.964], ["Nd", 0.1169, 0.2708, 0.8126], ["O", 0.9099, 0.0994, 0.8434], ["O", 0.7177, 0.5247, 0.6558], ["O", 0.9078, 0.8413, 0.6551], ["O", 0.9067, 0.1111, 0.6559], ["O", 0.9121, 0.2497, 0.792], ["Nd", 0.3692, 0.1245, 0.7742], ["Nd", 0.3744, 0.6924, 0.6892], ["O", 0.0073, 0.1687, 0.7108], ["O", 0.1922, 0.692, 0.8215], ["Nd", 0.065, 0.0255, 0.8651], ["Nd", 0.518, 0.2453, 0.8675], ["O", 0.9243, 0.4943, 0.8509], ["Nd", 0.8417, 0.9391, 0.6916], ["O", 0.8324, 0.6751, 0.6056], ["Nd", 0.6608, 0.1552, 0.8079], ["O", 0.6019, 0.7074, 0.6795], ["O", 0.8336, 0.7109, 0.816], ["Ca", 0.057, 0.8114, 0.6864], ["O", 0.0133, 0.9798, 0.9593], ["O", 0.1624, 0.689, 0.7023], ["O", 0.7431, 0.3916, 0.7984], ["Ca", 0.8838, 0.5419, 0.628], ["O", 0.304, 0.2584, 0.7459], ["O", 0.0928, 0.0411, 0.8142], ["Ca", 0.8149, 0.4603, 0.9333], ["O", 0.4419, 0.9135, 0.6745], ["Ca", 0.3668, 0.4591, 0.8695], ["Nd", 0.1841, 0.6845, 0.749], ["O", 0.6062, 0.9108, 0.8137], ["Ca", 0.5971, 0.853, 0.7555], ["O", 0.5931, 0.4736, 0.8559], ["O", 0.4757, 0.3179, 0.6847], ["Nd", 0.9828, 0.4888, 0.8047], ["Nd", 0.6514, 0.924, 0.8629], ["O", 0.2182, 0.4341, 0.6756], ["Nd", 0.9141, 0.2855, 0.8734], ["O", 0.3415, 0.6805, 0.6123], ["Nd", 0.2478, 0.2455, 0.6996], ["Nd", 0.8292, 0.9157, 0.8083], ["O", 0.8116, 0.2621, 0.9638], ["Nd", 0.6881, 0.7084, 0.6336], ["O", 0.3266, 0.1662, 0.6121], ["O", 0.531, 0.0267, 0.6086], ["O", 0.101, 0.2426, 0.6068], ["Ca", 0.8355, 0.7187, 0.7568], ["O", 0.8245, 0.2955, 0.7197], ["O", 0.6496, 0.2922, 0.9064], ["O", 0.1379, 0.4087, 0.8501], ["Nd", 0.8354, 0.6457, 0.8666], ["Ca", 0.6534, 0.132, 0.9326], ["Ca", 0.1353, 0.4926, 0.9384], ["O", 0.2616, 0.8919, 0.7706], ["O", 0.6908, 0.4936, 0.9721], ["Nd", 0.0835, 0.0337, 0.6323], ["O", 0.4836, 0.9685, 0.9599], ["O", 0.7228, 0.9033, 0.6075], ["O", 0.0719, 0.8094, 0.8594], ["Nd", 0.4463, 0.4847, 0.954], ["O", 0.1656, 0.0474, 0.6753], ["O", 0.5697, 0.6725, 0.785], ["Nd", 0.6155, 0.4972, 0.8089], ["O", 0.3995, 0.6758, 0.7347], ["Nd", 0.7576, 0.1368, 0.6249], ["O", 0.6686, 0.144, 0.8565], ["Nd", 0.0827, 0.7889, 0.932], ["O", 0.8698, 0.7576, 0.7123], ["O", 0.7244, 0.2225, 0.6635], ["O", 0.6857, 0.9849, 0.7175], ["Nd", 0.962, 0.3067, 0.684], ["Ca", 0.1073, 0.8348, 0.8118], ["Nd", 0.451, 0.7865, 0.9309], ["O", 0.7061, 0.3319, 0.609], ["O", 0.2934, 0.2205, 0.8805], ["Ca", 0.2175, 0.4573, 0.6276], ["O", 0.1519, 0.8598, 0.6114], ["Ca", 0.3492, 0.8757, 0.6312], ["O", 0.8114, 0.8473, 0.8743], ["Nd", 0.1823, 0.1831, 0.9265], ["O", 0.979, 0.1429, 0.9046], ["O", 0.635, 0.5082, 0.7472], ["Nd", 0.3901, 0.4899, 0.7605], ["Nd", 0.528, 0.3166, 0.6379], ["O", 0.9971, 0.4674, 0.9045], ["O", 0.9659, 0.6092, 0.7669], ["O", 0.472, 0.1872, 0.8175], ["Nd", 0.3895, 0.6739, 0.8147], ["O", 0.5756, 0.1462, 0.7599], ["O", 0.6466, 0.7761, 0.959], ["Nd", 0.1552, 0.6417, 0.8683], ["O", 0.2011, 0.5141, 0.7793], ["O", 0.4261, 0.7022, 0.8607], ["Ca", 0.8765, 0.1526, 0.7467], ["O", 0.6538, 0.9504, 0.9098], ["Nd", 0.8398, 0.9013, 0.9218], ["Ca", 0.7492, 0.3856, 0.7526], ["O", 0.829, 0.9333, 0.7637], ["O", 0.3674, 0.2401, 0.9616], ["O", 0.3667, 0.4304, 0.8094], ["O", 0.5017, 0.4917, 0.6127], ["O", 0.2422, 0.7413, 0.9134], ["O", 0.1823, 0.3403, 0.9615], ["Nd", 0.5932, 0.1095, 0.7009], ["O", 0.0215, 0.4669, 0.6101], ["O", 0.0875, 0.9647, 0.9095], ["O", 0.366, 0.5007, 0.9156]]}, "definitions": "The barrier for holes is the channel's valence edge less the insulator's, and that for electrons is the insulator's conduction edge less the channel's. By our own rule, the glass's valence edge passes over one filled level for every 20 anions, which in oxides usually puts it 0.2 to 0.7 eV under the highest, and with nitrogen can put it further. Its conduction edge passes over up to as many empty levels that are spread over fewer than ten atoms.", "run_times": ["r²SCAN and HSE06 on the channel's crystal in our DFT code (4 atoms): 11 s on 16 vCPUs (Intel Xeon).", "melt, quench and vibrations of the glass with PET-MAD, 6 runs (94 atoms): 1,432 to 1,549 s each on 4 vCPUs (AMD EPYC).", "r²SCAN relaxation of the glass in our DFT code, 6 runs (94 atoms): 232 to 906 s each on 16 vCPUs (AMD EPYC, Intel Xeon).", "levels of the glass in our DFT code, once with HSE06 and twice with dielectric-dependent PBE0, 6 runs (94 atoms): 239 to 654 s each on 16 vCPUs (AMD EPYC, Intel Xeon).", "melt and quench of the insulator on the channel with PET-MAD, 10 runs (278 atoms): 855 to 1,534 s each on 16 vCPUs (AMD EPYC, Intel Xeon).", "r²SCAN relaxation of the stack in our DFT code, 10 runs (368 atoms): 511 to 2,092 s each on 16 vCPUs (AMD EPYC, Intel Xeon)."]}